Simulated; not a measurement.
{"film": "amorphous InGaZnO₄ of low density (5.53 g/cm³)", "defect": "an oxygen vacancy", "method": "Plane-wave PAW DFT in VASP 6.6.1, with the potentials In_d, Ga_d_GW, Zn, O and H, at 450 eV, in a periodic amorphous cell of about 72 metal atoms, made self-consistent at the one k-point (¼, ¼, ¼). Each run begins with a rough one in PBEsol, which in a charged cell gives a BRMIX warning, as it starts from neutral atoms. Every run is a single point at a structure that r²SCAN relaxed in our DFT code, in a cell that a learned potential had quenched. A defect's structure is a minimum from a search about one site. It needn't be the lowest there, nor its charge the stable one. The cell has one defect for about 100 O, and a uniform background cancels any charge. Its O are matched to the perfect film's by the least movement, which also names any vacant site, and a distance from the defect is from the nearest of that site and its H. r²SCAN and LAK are meta-GGAs, and HSE06 is a screened hybrid. A shift is a core electron's binding energy, as XPS sees it, less its element's mean in the perfect cell. An initial-state shift has no hole, and is that of the depth of r²SCAN's 1s level, for the metals too. A shift with the hole comes from the cost in total energy of taking an electron from one atom's O 1s, In 3d, Ga 2p or Zn 2p shell and out of the cell, while the valence electrons relax, without spin, and the atoms and the other core electrons are held. That cost less the 1s level's depth is set against its mean over eight O, or two atoms of that metal, drawn at random from the perfect cell, and the difference is added to the initial-state shift. A defect's cell is aligned with the perfect one on the levels of the half of the atoms that lie furthest from the defect. The atoms described are any hydroxyl's O, the nearest metal to any H on metal and, where electrons are trapped, the nearby metal or pair of metals whose spheres gain most s electrons in r²SCAN. Beside an H, those must also match the metals that hold the electrons in our DFT code. If that leaves no O or no metal, the most changed one is added, which is that within 4 Å whose 1s level the defect moves most, up or down. In, Ga and Zn count as bonded to O within 2.65, 2.35 and 2.5 Å, and to H within 2.45, 2.2 and 2.25, and H to O within 1.3.", "film's_making": "The film is modelled by 8 cubic, periodic and stoichiometric cells of 168 atoms, with no surface and no hydrogen of their own. A learned potential cooled each from a melt, at 10 K/ps from 1,900 to 700 K, in a swollen box that it then released, which left it less dense, with wider voids. r²SCAN relaxed the cells to zero pressure, though a cube keeps a shear stress of about 1 GPa, and aged them: it put a vacancy (neutral, and +2) or a proton at each O, or a hydride beside each metal atom, relaxed, undid that and relaxed again, and kept any form that was over 0.04 eV lower with no O–O or metal–metal bond. A wider search can still find lower ones. A sputtered or ALD film isn't made so, and its structure may differ.", "known_errors": "An initial-state shift can have the wrong sign beside a defect: in our first 450 or so defects, r²SCAN's hole added 0.4 to 1.0 eV at a hydroxyl, and took 0.3 to 1.0 eV from a metal with trapped electrons, 0.2 ± 0.1 from a hydride's metal and 0.1 ± 0.2 from an O beside a vacancy. Beside a charged defect that was alone, with no free carriers, the shifts would be roughly 0.2 eV higher for each positive charge and lower for each negative one, which can be 100% of them, and that isn't added. The few drawn atoms leave the zero of the shifts with a hole unsure by about 0.04 eV, or 8% of a shift of 0.5 eV. In five defects' cells, a cutoff of 600 eV or four k-points moved r²SCAN's shifts by at most 0.01 eV, or 2% of their mean size. Between gases, such shifts were within about 5% of those of PySCF with all electrons, though each metal had only two or three gases. No larger cell was tried, and no second code has repeated a film.", "lab_check": "Against hydroxyls' measured O 1s shifts in eight crystalline hydroxides and oxyhydroxides, r²SCAN's were 14% (0.16 eV) off on average, mostly too small, which passes our bar of 25%. LAK's and HSE06's were 12% off. In amorphous InGaZnO₄, ZnGa₂O₄ and ZnAl₂O₄, seven separations of O 1s from a metal's line, less the same in that metal's own oxide, were 92% (0.23 eV) off in r²SCAN, which misses that bar, though the sources themselves scatter by 0.1 to 0.3 eV. The shifts of metal–metal bonds in GaSe and InSe had the right sign and were 33% too small, but are too few for a test. No shift at a vacancy or a hydride was checked.", "series": "XPS shifts: oxygen vacancies in amorphous InGaZnO₄ of low density (5.53 g/cm³)", "cell": {"name": "cell 1, site 110", "atoms_with_no_defect": "In24 Ga24 Zn24 O96", "side_Å": 13.11, "film's_density_g/cm³": 5.53}, "charge": "+2", "metals_about_the_vacant_site_in_the_perfect_film": "InZn3", "atoms_within_4_Å_of_the_defect_or_described_below,_by_their_numbers_in_this_cell,_xyz_in_Å": "the vacant site: 0.00 0.00 0.00; Zn 53: 1.40 -1.21 0.94; In 15: -0.86 -1.39 -1.52; O 143: 2.26 0.48 0.14; O 155: 0.72 -2.32 -0.45; O 82: -1.45 0.57 -2.01; Zn 48: 1.44 1.92 1.17; Zn 49: -0.13 2.02 -1.91; O 89: 0.22 2.77 -0.18; O 140: -2.35 -1.75 -0.02; O 162: -2.15 0.68 1.94; O 90: 1.18 -0.65 2.83; Ga 46: 2.76 0.52 -1.65; Ga 44: -3.19 -0.42 0.96; Zn 64: -1.47 2.85 1.23; O 129: 1.65 1.52 -2.65; O 120: 0.16 2.42 2.57; O 97: 2.73 -1.19 -2.38; Zn 58: -3.12 1.67 -1.49; O 159: 3.30 -1.63 1.43", "atoms": [{"line": "O 1s of atom 143", "is": "the most changed O within 4 Å", "neighbours_(and_how_many_O_each_metal_has)": "Ga at 1.86 Å (4 O), Zn at 1.94 Å (4 O), Zn at 2.06 Å (4 O), Zn at 2.09 Å (5 O)", "from_the_defect_Å": 2.32, "in_the_perfect_film": "Ga at 1.80 Å (4 O), Zn at 1.87 Å (4 O), Zn at 1.97 Å (4 O)", "moved_from_there_Å": 0.53, "initial-state_shift_in_r²SCAN_eV": 0.71, "of_which_the_change_from_the_perfect_film_eV": 1.0, "shift_with_the_hole_eV": {"r²SCAN": 0.88, "LAK": 0.88, "HSE06": 0.9}}, {"line": "Zn 2p of atom 53", "is": "the most changed metal within 4 Å", "neighbours": "O at 1.90, 1.99, 2.01 and 2.06 Å; nearest metal Ga at 2.73 Å", "from_the_defect_Å": 2.07, "in_the_perfect_film": "O at 1.91, 1.92, 1.96 and 1.97 Å; nearest metal Ga at 2.83 Å", "moved_from_there_Å": 0.54, "initial-state_shift_in_r²SCAN_eV": 0.57, "of_which_the_change_from_the_perfect_film_eV": 0.78, "shift_with_the_hole_eV": {"r²SCAN": 0.59, "LAK": 0.57, "HSE06": 0.66}}], "other_atoms_within_4_Å": {"columns": "the atom (and its neighbours), its distance from the defect in Å, its initial-state shift in r²SCAN, and the change in that from the perfect film, in eV", "rows": ["In 15 (5 O, was 6 O) 2.23 0.95 0.64", "O 155 (In2Zn2) 2.47 0.80 0.89", "O 82 (InZn3) 2.54 0.92 0.66", "Zn 48 (4 O) 2.66 0.50 0.54", "Zn 49 (4 O) 2.78 0.13 0.34", "O 89 (GaZn3, was GaZn2) 2.78 0.33 0.68", "O 140 (In2Ga) 2.93 0.43 0.14", "O 162 (Ga2Zn) 2.98 -0.17 -0.34", "O 90 (InGaZn) 3.13 0.38 0.51", "Ga 46 (4 O) 3.26 0.24 0.23", "Ga 44 (4 O) 3.36 0.14 -0.18", "Zn 64 (6 O, was 4 O) 3.44 -0.19 -0.03", "O 129 (Ga2Zn) 3.47 0.12 -0.25", "O 120 (InZn3, was In2Zn2) 3.54 0.20 0.39", "O 97 (Ga2Zn) 3.81 0.48 0.05", "Zn 58 (4 O) 3.84 0.01 0.08", "O 159 (InGaZn2, was InGaZn) 3.95 0.16 0.20"]}, "initial-state_shifts_in_r²SCAN_of_the_cell's_95_O": {"mean_change_from_the_perfect_film_of_the_11_within_4_Å_eV": 0.36, "greatest_eV": {"here": 1.2, "at_the_same_sites_in_the_perfect_film": 1.17}, "number_over_+0.8_eV": {"here": 5, "at_the_same_sites_in_the_perfect_film": 2}}, "rough_addition_to_the_shifts_beside_the_defect_if_it_were_alone,_with_no_background_or_free_carriers,_as_a_point_charge_in_the_film's_calculated_static_permittivity_eV": 0.46, "mean_seconds_for_one_hole_on_16_vCPUs,_with_the_last_two_starting_from_r²SCAN's_orbitals": {"the start in PBEsol": 327, "r²SCAN": 581, "LAK": 695, "HSE06": 3240}, "run_times": ["r²SCAN ground state, with core levels and field gradients, in VASP, 2 runs (167 to 168 atoms): 932 to 1,008 s each on 16 vCPUs (AMD EPYC).", "single points with a core hole in r²SCAN, then LAK, then HSE06, in VASP, 2 runs (167 atoms): 4,614 to 5,076 s each on 16 vCPUs (AMD EPYC, Intel Xeon).", "LAK ground state, with core levels and field gradients, in VASP (167 atoms): 797 s on 16 vCPUs (AMD EPYC).", "HSE06 ground state, with core levels and field gradients, in VASP (167 atoms): 2,099 s on 16 vCPUs (Intel Xeon)."]}